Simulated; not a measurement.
{"formula": "YAl3N4", "space_group": "Cm", "property": "a dopant's or impurity's charge states, levels and formation energy", "of": {"defect": "Si on N's site", "site": ["N", "2a", 0.3036, 0, 0.2896]}, "series": ["Guests on N's site in YAl3N4 (Cm)", "Si on N's site in different crystals"], "results": {"r²SCAN": {"method": {"name": "r²SCAN supercell at one k-point, searched from several starting structures in PBEsol, corrected for its size, and set against HSE06's band edges, with the energies of the states that are stable or nearly so from a larger supercell of 144 atoms", "program": "VASP 6.6.1 for the supercells and the alignment of the band edges, and our DFT code for the host's permittivities, gap in HSE06 and competing phases, with our own scripts for the search, the relaxations and the size correction", "known_error": "As it's run here, 23 levels of single acceptors were 0.20 eV from measured ones on average, or 48% of their mean depth, and mostly too deep. It gave no value for 1 more, which may be the harder ones. The tests of the method as it's run here weren't blind: the calculation, and our rules for which values count, were refined after results on those cases had been seen, though nothing was fitted to them. With earlier builds and no larger supercell, a blind test missed our pass mark on 15 acceptors, whose depths were 0.20 eV from measured ones on average (75% of the mean depth), and mostly too large. Formation energies were checked only for 8 interstitial 3d metals in Si, and were 0.43 eV (16%) from measured ones on average, and mostly too low.", "formation_energies": "They are VASP's, all lowered by 0.14 eV, which is our DFT code's difference from it on single points at a charge of 0, each with its own elements. That is because VASP's PAW files here are lighter."}, "values": {"host_band_gap_in_HSE06_eV": 3.71, "stable_charges": null, "transition_levels": [{"charges": "+5/+4", "above_valence_band_eV": 1.35, "below_conduction_band_eV": 2.36}, {"charges": "+4/+2", "above_valence_band_eV": 1.67, "below_conduction_band_eV": 2.04}, {"charges": "+2/+1", "above_valence_band_eV": null, "below_conduction_band_eV": null}, {"charges": "+1/0", "above_valence_band_eV": null, "below_conduction_band_eV": null}, {"charges": "0/-1", "above_valence_band_eV": 2.12, "below_conduction_band_eV": 1.59}], "formation_energy_with_fermi_level_at_valence_band_top_eV": {"+5": -6.04, "+4": -4.69, "+3": -3.01, "+2": -1.36, "+1": null, "0": 2.14, "-1": 4.26}, "formation_energy_with_fermi_level_in_mid_gap_eV": null, "growth_for_these_energies": {"favours_the_defect": "most", "chemical_potentials_from_elements_at_0_K_eV": {"Si": -0.2, "N": -2.3}, "in_equilibrium_with": ["the phases into which the crystal would decompose, in its place", "solid YSi from the Materials Project", "solid YN from the Materials Project"]}, "unpaired_electrons": {"+5": 0, "+4": 1, "+2": 1, "+1": 0, "0": 1, "-1": 0}, "capture_of_a_carrier": {"charge_before": -1, "captures": "hole", "zero_phonon_line_eV": 2.12, "relaxation_energy_eV": 0.58, "mean_phonon_energy_meV": 66, "huang_rhys_factor": 8.8, "classical_barrier_to_nonradiative_capture_eV": 1.02, "emission_peak_if_radiative_eV": 1.54, "emission_width_at_300_K_eV": 0.5}}, "bader_charges": {"method": "Bader's partition of r²SCAN's density in our DFT code, on VASP's structures and spins, in units of e. They are usually much smaller than formal charges.", "by_the_cell's_charge": {"+5": {"guest": 1.9, "atom_that_it_replaces": -2.46, "nearest_neighbours": [{"element": "N", "count": 3, "mean_charge": -2.41, "in_the_perfect_crystal": -2.24}]}, "+4": {"guest": 1.82, "atom_that_it_replaces": -2.46, "nearest_neighbours": [{"element": "N", "count": 3, "mean_charge": -2.4, "in_the_perfect_crystal": -2.24}]}, "+2": {"guest": -0.65, "atom_that_it_replaces": -2.46, "nearest_neighbours": [{"element": "N", "count": 1, "mean_charge": -2.22, "in_the_perfect_crystal": -2.17}]}, "0": {"guest": -2.18, "atom_that_it_replaces": -2.46, "nearest_neighbours": [{"element": "Y", "count": 1, "mean_charge": 1.96, "in_the_perfect_crystal": 1.93}, {"element": "Al", "count": 4, "mean_charge": 2.4, "in_the_perfect_crystal": 2.48}]}, "−1": {"guest": -2.72, "atom_that_it_replaces": -2.46, "nearest_neighbours": [{"element": "Y", "count": 1, "mean_charge": 1.94, "in_the_perfect_crystal": 1.93}, {"element": "Al", "count": 4, "mean_charge": 2.39, "in_the_perfect_crystal": 2.48}]}}}, "second_code": {"method": "Our DFT code repeated the stable states in r²SCAN as single points on VASP's structures and spins, with its own PAW files and its own energies of the elements. It then searched each for a lower electronic state, with the spin free and the atoms held. The structures, the band edges, any change in a larger supercell and any hydrogen-like estimate are taken from the first calculation, so those aren't checked.", "levels_above_valence_band": {"(+5/+4)": {"VASP_eV": 1.35, "dft_eV": 1.39, "difference_as_percent_of_the_gap": 1.0}, "(+4/+2)": {"VASP_eV": 1.67, "dft_eV": 1.68, "difference_as_percent_of_the_gap": 0.5}, "(0/−1)": {"VASP_eV": 2.12, "dft_eV": 2.12, "difference_as_percent_of_the_gap": 0.1}}, "search_by_charge": {"+5": "It found no state more than 0.05 eV lower.", "+4": "It found no state more than 0.05 eV lower.", "+2": "It found no state more than 0.05 eV lower.", "0": "It found no state more than 0.05 eV lower.", "−1": "It found no state more than 0.05 eV lower."}}, "g0w0": {"method": "Our DFT code ran G₀W₀ from r²SCAN, without spin–orbit coupling, on the host's own cell, with a k-mesh of 4×3×4, and on the defect's closed shells, with the supercell's 72 sites and one k-point. A closed shell's quasiparticle gives the level with the atoms held, and our own code corrects that for the cell's size, taking its charge as a point. VASP's energy of the relaxation that follows is added where an electron leaves, and subtracted where one arrives. A level that takes several electrons at once is the mean of its steps. These levels weren't converged in the cell's size or checked against measurements, and a d or f level can depend strongly on the functional from which G₀W₀ starts.", "host's_gap_eV": 4.09, "levels": {"(0/−1)": {"r²SCAN's_level_as_percent_of_HSE06's_gap": 57, "G₀W₀'s_level_above_its_valence_band_eV": 2.13, "as_percent_of_its_gap": 52, "steps": [{"from_charge": -1, "to_charge": 0, "G₀W₀'s_level_with_the_atoms_held_eV": 1.45, "r²SCAN's_relaxation_energy_eV": 0.58, "change_in_a_larger_supercell_eV": 0.11}]}}}}, "HSE06": {"method": {"name": "HSE06 supercell at one k-point, with the atoms relaxed from where r²SCAN left them after a search in PBEsol, and corrected for its size, with r²SCAN's changes of energy in a larger supercell of 144 atoms", "program": "Our DFT code, after the semilocal runs in VASP 6.6.1, with our own scripts for the search, the relaxations and the size correction", "known_error": "As it's run here, 22 levels of single acceptors were 0.12 eV from measured ones on average, or 29% of their mean depth. It gave no value for 2 more, which may be the harder ones. The tests of the method as it's run here weren't blind: the calculation, and our rules for which values count, were refined after results on those cases had been seen, though nothing was fitted to them."}, "values": {"host_band_gap_eV": 3.73, "stable_charges": null, "transition_levels": [{"charges": "+5/+4", "above_valence_band_eV": 1.41, "below_conduction_band_eV": 2.32}, {"charges": "+4/+3", "above_valence_band_eV": 1.62, "below_conduction_band_eV": 2.11}, {"charges": "+3/0", "above_valence_band_eV": null, "below_conduction_band_eV": null}, {"charges": "0/-1", "above_valence_band_eV": 2.01}], "capture_of_a_carrier": {"charge_before": -1, "captures": "hole", "zero_phonon_line_eV": 2.01, "relaxation_energy_eV": 0.58, "mean_phonon_energy_meV": 68, "huang_rhys_factor": 8.6, "classical_barrier_to_nonradiative_capture_eV": 0.87, "emission_peak_if_radiative_eV": 1.42, "emission_width_at_300_K_eV": 0.5}}}, "DD-RSH-CAM": {"method": {"name": "DD-RSH-CAM supercell at one k-point, with the atoms relaxed from where r²SCAN left them after a search in PBEsol, and corrected for its size, with r²SCAN's changes of energy in a larger supercell of 144 atoms", "program": "Our DFT code, after the semilocal runs in VASP 6.6.1, with our own scripts for the search, the relaxations and the size correction", "known_error": "As it's run here, 20 levels of single acceptors were 0.53 eV from measured ones on average, or 122% of their mean depth, and mostly too deep. We count that as a miss. It gave no value for 4 more, which may be the harder ones. The tests of the method as it's run here weren't blind: the calculation, and our rules for which values count, were refined after results on those cases had been seen, though nothing was fitted to them."}, "values": {"host_band_gap_eV": 4.26, "stable_charges": null, "transition_levels": [{"charges": "+5/+4", "above_valence_band_eV": 1.89, "below_conduction_band_eV": 2.37}, {"charges": "+4/+3", "above_valence_band_eV": 2.14, "below_conduction_band_eV": 2.12}, {"charges": "+3/0", "above_valence_band_eV": null, "below_conduction_band_eV": null}, {"charges": "0/-1", "above_valence_band_eV": 2.48, "below_conduction_band_eV": 1.78}], "capture_of_a_carrier": {"charge_before": -1, "captures": "hole", "zero_phonon_line_eV": 2.48, "relaxation_energy_eV": 0.61, "mean_phonon_energy_meV": 68, "huang_rhys_factor": 8.9, "classical_barrier_to_nonradiative_capture_eV": 1.43, "emission_peak_if_radiative_eV": 1.87, "emission_width_at_300_K_eV": 0.52}}}}, "explaining_quantities": {"about": "These are for the first supercell, and the charges that came out stable, except those whose energy is only an estimate. Each functional relaxes from the last one's structure, and stops once it's predicted to gain under 8 meV more (16 in r²SCAN, after its first step), so distances may be a few hundredths of an Å off its own minimum, or still the last one's. One k-point can split bonds that should be equal, by as much as 6% for a soft centre in a narrow gap, and so a splitting of that size doesn't show a real distortion. A guest's move off its site may be false too. Orbitals are Kohn–Sham ones at the supercell's one k-point, which misses the band edges, and count from that functional's own valence-band top with no correction for the cell's charge, so they aren't transition levels. The nearest atoms needn't all be bonded.", "host_band_edges_on_r²SCAN's_structure_with_the_mean_potentials_aligned": {"r²SCAN": {"valence_band_top_eV": 0.0, "conduction_band_bottom_eV": 2.99}, "HSE06": {"valence_band_top_eV": -0.67, "conduction_band_bottom_eV": 3.04}}, "host_static_permittivity_in_r²SCAN_principal_values": [9.7, 9.8, 11.6], "r²SCAN": {"moments_and_shares": "within VASP's atomic spheres", "nearest_atoms_of_the_replaced_atom_Å": {"Al": [2.0, 2.0, 2.02, 2.06]}, "by_charge": {"+5": {"is_settled": false, "nearest_atoms_Å": {"N": [1.78], "Al": [2.65]}, "guest_off_its_site_Å": 1.82, "largest_move_of_a_host_atom_Å": 2.06, "the_cell's_moment_μB": 0, "highest_filled_orbital": {"eV": -0.05, "percent_on_the_guest": 3}, "lowest_empty_orbital": {"eV": 2.86, "percent_on_the_guest": 8}}, "+4": {"is_settled": false, "nearest_atoms_Å": {"N": [1.8], "Al": [2.44]}, "guest_off_its_site_Å": 1.9, "largest_move_of_a_host_atom_Å": 2.06, "the_cell's_moment_μB": 1, "moment_on_the_guest_μB": 0.06, "highest_filled_orbital": {"eV": 1.77, "percent_on_the_guest": 14}, "lowest_empty_orbital": {"eV": 2.84, "percent_on_the_guest": 10}}, "+2": {"is_settled": false, "nearest_atoms_Å": {"N": [1.75], "Al": [2.43, 2.49, 2.49]}, "guest_off_its_site_Å": 0.27, "largest_move_of_a_host_atom_Å": 1.26, "the_cell's_moment_μB": 1, "moment_on_the_guest_μB": 0.16, "highest_filled_orbital": {"eV": 0.75, "percent_on_the_guest": 24}, "lowest_empty_orbital": {"eV": 1.87, "percent_on_the_guest": 28}}, "0": {"is_settled": false, "nearest_atoms_Å": {"Al": [2.41, 2.46, 2.47, 2.51]}, "guest_off_its_site_Å": 0.23, "largest_move_of_a_host_atom_Å": 0.65, "the_cell's_moment_μB": 1, "moment_on_the_guest_μB": 0.2, "highest_filled_orbital": {"eV": 0.57, "percent_on_the_guest": 27}, "lowest_empty_orbital": {"eV": 1.5, "percent_on_the_guest": 34}}, "-1": {"is_settled": false, "nearest_atoms_Å": {"Al": [2.36, 2.36, 2.4, 2.45]}, "guest_off_its_site_Å": 0.15, "the_cell's_moment_μB": 0, "highest_filled_orbital": {"eV": 0.96, "percent_on_the_guest": 32}, "lowest_empty_orbital": {"eV": 3.75, "percent_on_the_guest": 0}}}}, "HSE06": {"moments_and_shares": "Hirshfeld's and Voronoi's, in our DFT code", "nearest_atoms_of_the_replaced_atom_Å": {"Al": [2.0, 2.0, 2.03, 2.07]}, "by_charge": {"+5": {"is_settled": false, "nearest_atoms_Å": {"N": [1.78], "Al": [2.65]}, "guest_off_its_site_Å": 1.84, "largest_move_of_a_host_atom_Å": 2.08, "the_cell's_moment_μB": 0, "highest_filled_orbital": {"eV": 0.17, "percent_on_the_guest": 17}, "lowest_empty_orbital": {"eV": 3.71, "percent_on_the_guest": 9}}, "+4": {"is_settled": false, "nearest_atoms_Å": {"N": [1.8], "Al": [2.46]}, "guest_off_its_site_Å": 1.91, "largest_move_of_a_host_atom_Å": 2.08, "the_cell's_moment_μB": 1, "moment_on_the_guest_μB": 0.14, "highest_filled_orbital": {"eV": 2.23, "percent_on_the_guest": 14}, "lowest_empty_orbital": {"eV": 3.59, "percent_on_the_guest": 11}}, "+3": {"is_settled": false, "nearest_atoms_Å": {"N": [1.77, 1.79], "Al": [2.36]}, "guest_off_its_site_Å": 2.0, "largest_move_of_a_host_atom_Å": 2.13, "the_cell's_moment_μB": 0, "highest_filled_orbital": {"eV": 1.98, "percent_on_the_guest": 16}, "lowest_empty_orbital": {"eV": 4.02, "percent_on_the_guest": 3}}, "0": {"is_settled": false, "nearest_atoms_Å": {"Al": [2.43, 2.47, 2.49, 2.51]}, "guest_off_its_site_Å": 0.24, "largest_move_of_a_host_atom_Å": 0.66, "the_cell's_moment_μB": 1, "moment_on_the_guest_μB": 0.4, "highest_filled_orbital": {"eV": 0.83, "percent_on_the_guest": 35}, "lowest_empty_orbital": {"eV": 2.31, "percent_on_the_guest": 39}}, "-1": {"is_settled": false, "nearest_atoms_Å": {"Al": [2.38, 2.38, 2.41, 2.46]}, "guest_off_its_site_Å": 0.17, "largest_move_of_a_host_atom_Å": 0.56, "the_cell's_moment_μB": 0, "highest_filled_orbital": {"eV": 1.24, "percent_on_the_guest": 37}, "lowest_empty_orbital": {"eV": 4.51, "percent_on_the_guest": 2}}}}, "DD-RSH-CAM": {"moments_and_shares": "Hirshfeld's and Voronoi's, in our DFT code", "nearest_atoms_of_the_replaced_atom_Å": {"Al": [2.0, 2.0, 2.03, 2.07]}, "by_charge": {"+5": {"is_settled": false, "nearest_atoms_Å": {"N": [1.77], "Al": [2.66]}, "guest_off_its_site_Å": 1.85, "largest_move_of_a_host_atom_Å": 2.1, "the_cell's_moment_μB": 0, "highest_filled_orbital": {"eV": 0.33, "percent_on_the_guest": 18}, "lowest_empty_orbital": {"eV": 4.41, "percent_on_the_guest": 9}}, "+4": {"is_settled": false, "nearest_atoms_Å": {"N": [1.79], "Al": [2.46]}, "guest_off_its_site_Å": 1.92, "largest_move_of_a_host_atom_Å": 2.1, "the_cell's_moment_μB": 1, "moment_on_the_guest_μB": 0.14, "highest_filled_orbital": {"eV": 2.44, "percent_on_the_guest": 14}, "lowest_empty_orbital": {"eV": 4.31, "percent_on_the_guest": 10}}, "+3": {"is_settled": false, "nearest_atoms_Å": {"N": [1.79], "Al": [2.37]}, "guest_off_its_site_Å": 2.0, "largest_move_of_a_host_atom_Å": 2.14, "the_cell's_moment_μB": 0, "highest_filled_orbital": {"eV": 2.22, "percent_on_the_guest": 16}, "lowest_empty_orbital": {"eV": 4.73, "percent_on_the_guest": 3}}, "0": {"is_settled": false, "nearest_atoms_Å": {"Al": [2.44, 2.48, 2.5, 2.52]}, "guest_off_its_site_Å": 0.24, "largest_move_of_a_host_atom_Å": 0.66, "the_cell's_moment_μB": 1, "moment_on_the_guest_μB": 0.41, "highest_filled_orbital": {"eV": 1.0, "percent_on_the_guest": 37}, "lowest_empty_orbital": {"eV": 3.05, "percent_on_the_guest": 39}}, "-1": {"is_settled": false, "nearest_atoms_Å": {"Al": [2.38, 2.38, 2.42, 2.47]}, "guest_off_its_site_Å": 0.16, "largest_move_of_a_host_atom_Å": 0.56, "the_cell's_moment_μB": 0, "highest_filled_orbital": {"eV": 1.41, "percent_on_the_guest": 38}, "lowest_empty_orbital": {"eV": 5.16, "percent_on_the_guest": 1}}}}}, "structure": {"host": {"relaxed_in": "r²SCAN", "relaxed_by": "our DFT code", "cell": {"a": 11.845, "b": 3.271, "c": 5.736, "beta": 118.34}, "sites": [["Y", "2a", 0, 0, 0], ["Al", "2a", 0.2359, 0, 0.8852], ["Al", "2a", 0.4979, 0, 0.4855], ["Al", "2a", 0.7508, 0, 0.414], ["N", "2a", 0.053, 0, 0.6809], ["N", "2a", 0.3036, 0, 0.2896], ["N", "2a", 0.5731, 0, 0.2669], ["N", "2a", 0.7878, 0, 0.784]], "starting_structure": "an ordered model of a disordered alloy, made by putting other elements into a structure from the Materials Project or the Crystallography Open Database and relaxing it with the learned potential PET-OMat"}, "defect_in_r²SCAN": {"supercell_vectors_Å": [[0.0, -9.812, 0.0], [9.133, 0.0, 5.029], [-8.634, -4.906, 5.067]], "the_16_nearest_atoms_from_the_guest_by_charge_Å": {"+5, not settled": [["N", -0.79, -1.36, 0.71], ["N", -0.77, 1.37, 0.71], ["N", 0.13, 0.0, -1.78], ["Al", 1.1, -1.75, 1.65], ["Al", 2.02, 0.0, -1.72], ["Al", 1.1, 1.76, 1.66], ["Y", -2.95, 0.0, 0.53], ["Al", -1.5, -1.67, 2.4], ["Al", -1.5, 1.68, 2.4], ["Y", -1.31, -3.15, -0.5], ["Y", -1.31, 3.15, -0.5], ["Al", 0.03, 1.67, -3.03], ["Al", 0.03, -1.67, -3.04], ["N", -2.15, 0.0, 2.89], ["N", 2.81, -1.67, -1.75], ["N", 2.81, 1.68, -1.74]], "+4, not settled": [["N", -0.75, -1.34, 0.8], ["N", -0.75, 1.35, 0.8], ["N", 0.06, 0.0, -1.8], ["Al", 1.98, 0.0, -1.42], ["Al", 1.15, -1.63, 1.78], ["Al", 1.15, 1.64, 1.78], ["Y", -2.92, 0.0, 0.66], ["Al", -1.46, -1.67, 2.5], ["Al", -1.46, 1.67, 2.49], ["Al", 0.05, 1.65, -2.95], ["Al", 0.05, -1.65, -2.96], ["Y", -1.26, -3.14, -0.39], ["Y", -1.26, 3.14, -0.39], ["N", 2.82, 1.67, -1.62], ["N", 2.82, -1.66, -1.62], ["N", -2.12, 0.0, 3.01]], "+2, not settled": [["N", 1.74, -0.01, -0.13], ["Al", -0.03, 0.0, -2.43], ["Al", -1.38, 1.88, 0.87], ["Al", -1.38, -1.88, 0.87], ["Al", 2.29, 0.0, 1.6], ["Y", -2.92, -0.01, -1.27], ["N", 0.91, 1.66, -2.62], ["N", 0.91, -1.66, -2.62], ["N", -0.26, 3.3, 0.14], ["N", -0.26, -3.3, 0.13], ["N", 1.84, 1.7, 2.19], ["N", 1.84, -1.7, 2.19], ["N", -2.98, 1.67, 0.0], ["N", -2.99, -1.68, 0.0], ["Y", 2.74, 1.57, -1.35], ["Y", 2.74, -1.57, -1.35]], "0, not settled": [["Al", 0.08, -0.01, -2.41], ["Al", -1.41, 1.85, 0.81], ["Al", -1.41, -1.86, 0.81], ["Al", 2.15, 0.0, 1.3], ["Y", -2.84, -0.01, -1.35], ["N", 1.88, 1.68, 2.11], ["N", 1.87, -1.68, 2.1], ["N", 0.94, 1.67, -2.67], ["N", 0.94, -1.68, -2.67], ["N", -0.24, 3.29, 0.11], ["N", -0.24, -3.3, 0.11], ["N", 3.36, -0.01, -0.05], ["Y", 2.76, 1.56, -1.35], ["Y", 2.75, -1.57, -1.35], ["N", -3.01, -1.7, -0.06], ["N", -3.01, 1.7, -0.06]], "-1, not settled": [["Al", -1.28, 1.84, 0.73], ["Al", -1.28, -1.84, 0.73], ["Al", 0.16, 0.0, -2.39], ["Al", 2.12, 0.0, 1.24], ["Y", -2.71, 0.0, -1.33], ["N", 1.96, 1.68, 2.09], ["N", 1.96, -1.69, 2.09], ["N", 1.02, -1.68, -2.71], ["N", 1.02, 1.69, -2.7], ["N", -0.17, -3.35, 0.07], ["N", -0.17, 3.35, 0.07], ["N", 3.42, 0.0, -0.04], ["N", -2.95, 1.72, -0.08], ["N", -2.95, -1.73, -0.08], ["Y", 2.8, 1.56, -1.35], ["Y", 2.8, -1.56, -1.35]]}}}, "notes": {"on all the methods": ["Charges from +5 to −1 were calculated, in a supercell of 72 atoms whose images lie 9.8 Å apart. There, at one mean-value k-point, away from Γ, VASP relaxed 238 defect structures with PBEsol, and then, with r²SCAN, the best at each charge that the defect held. A relaxation stops, often at its first step in the second functional, once it is predicted to gain under 4 meV more in the first or 8 meV in the second (16 after its first step), and that gain is counted. One that runs out of steps may have up to 50 meV left. The size correction (after Kumagai and Oba) uses a static permittivity of 9.7 to 11.6 by axis. Of the structures in PBEsol, 56 began from random distortions on the reported site, at charges of +5, +4, +2, +1, 0 and −1. Where PBEsol left other forms near the best there, the lowest few were relaxed in r²SCAN too. Last, ten in PBEsol began from the best structure of a nearby charge, which led to a lower state at a charge of +3. That stage, with its finds carried to nearby charges, lowered the first supercell's own state by 0.50 eV at +3. Each of three sites of N had its own search through the charges. The numbers here are for the site N2, on which the defect costs least in r²SCAN, to within 0.05 eV, at a charge of 0. Of the four sites that N has, only three were calculated.", "The levels on the other sites are only for information, and are from r²SCAN's energies in the first supercell, counted from HSE06's valence-band top. On N3 it costs 0.31 eV less in mid-gap, and has (+5/+4) at 0.54 eV; (+4/+3) at 1.20 eV; (+3/0) at 2.50 eV, though that isn't settled. On N3 the levels aren't settled, since at a charge of −1 a rearrangement reached the far half of the cell. Started from the same rearrangement, the perfect supercell gains nothing that matters in PBEsol, so the rearrangement is the defect's own, and reaches too far for this cell. So a lower state on another site may have been missed.", "Only the nearest neighbours are listed, so longer bonds may be left out.", "An element's sites are numbered in the order in which the structure lists them.", "Every value leaves out spin–orbit coupling, which in r²SCAN hardly changes the host's gap.", "The host was relaxed with its symmetry kept. On a coarser k-mesh that both codes took, VASP's gap with the supercell's PAW files differs from our DFT code's in HSE06 by −0.021 eV (−0.6%), and in DD-RSH-CAM by −0.032 eV (−0.8%).", "DD-RSH-CAM's share of exact exchange comes from the electronic permittivity in r²SCAN, and wasn't made self-consistent. Fitted to the screening in the random-phase approximation on r²SCAN's bands, its inverse range is 1.39 Å⁻¹.", "The search can still miss a lower structure. In 91 settled defects of a random sample, twelve further random starting structures at each charge that they held lowered the least energy at some Fermi level by over 0.1 eV in 11, in r²SCAN's first supercell. The median of those falls was 0.4 eV (17% of the gap), and the largest 1.9 eV. Counting unstable charges too, 27 of 424 states fell by over 0.1 eV. This record's values include no such further random structures.", "To scale any error here, 0.1 eV is 2.7% of this crystal's gap in HSE06. The tests and other runs of ours that the methods' notes cite mostly used earlier builds of the programs."], "on r²SCAN": ["Aligned by the mean electrostatic potential, HSE06's valence-band top lies 0.67 eV below r²SCAN's, and its conduction-band bottom 0.05 eV above r²SCAN's, whose gap is 2.99 eV with the supercell's settings. Unless it is said below, a deep level stays put while those edges move, so its depth changes by that edge's shift.", "With r²SCAN, VASP also relaxed the states that are stable or nearly so in a larger supercell, of 144 atoms whose images lie 12.4 Å apart, and corrected them likewise. That changed their energies by 0.00 eV at +5, −0.23 eV at +4, −0.27 eV at +3, +0.03 eV at +2, +0.19 eV at +1, +0.02 eV at 0, +0.04 eV at 0 with the hole trapped and +0.13 eV at −1. The results include those changes, while the structures and the relaxation that follows a capture are the first cell's. Any other charge takes the change of the nearest one that was repeated without a trapped carrier. Not all of that is settled. A still larger cell might move (+5/+4), (+4/+2) and (0/−1) by up to as much again, either way.", "The level (+4/+2) takes more than one electron at once, but there the charge +3 lies 0.01 eV higher, so near that a negative U isn't shown.", "At a charge of −1, it has 4 Al at 2.36 to 2.45 Å and 1 Y at 3.02 Å, where N had 4 Al at 2.00 to 2.06 Å and 1 Y at 3.16 Å. At a charge of 0, with one unpaired electron and 37% of the atoms' spin on one Si, it has 4 Al at 2.41 to 2.51 Å and 1 Y at 3.15 Å, where N had 4 Al at 2.00 to 2.06 Å and 1 Y at 3.16 Å. At a charge of +2, with one unpaired electron, it has 1 N at 1.75 Å, where N had 4 Al at 2.00 to 2.06 Å (of which 4 Al are now 2.43 to 2.80 Å away), and lies 0.3 Å off the site, and one N atom has moved 1.3 Å towards the defect's site.", "These energies put the crystal 276 meV per atom above its competing phases of other formulas, so it is taken as level with them, which narrows the chemical potentials' range or fixes them.", "At a charge of −1 the defect can capture a hole from the valence-band top, which frees 2.12 eV. The atoms then move, by 1.4 amu^½ Å in mass-weighted distance, and give 0.58 eV to phonons, so the emission peaks at 1.54 eV. Of that relaxation, 0.20 eV is the correction for the cell's size, mostly for the ions' polarisation beyond it. The motion and its forces are only those within the cell. By the forces that set off that motion, the phonons' mean energy is 66 meV, and so the Huang–Rhys factor is 8.8. That makes the band 0.46 eV wide at half its height in the cold, and 0.50 eV at 300 K. The two states' parabolas cross 1.0 eV up, which is the classical barrier to capture without light. Any error in HSE06's gap passes into these energies. Stiff modes rule the phonons' mean energy, so the Huang–Rhys factor is a lower bound. The hole is taken from its band's edge, though by this method it first traps itself in this crystal, by perhaps 0.18 eV, which would lower the zero-phonon line by as much. In our tests of an earlier version of this method in GaN, emission peaks were 0.15 to 0.9 eV too low, or 4 to 26% of its gap.", "At a charge of +5 the correction for the cell's size is 5.0 eV. It takes the charge as a point, and hasn't been tested here at so high a charge, so what rests on that state is less sure than usual. The search stops at a charge of +5, though the defect may have more electrons to lose. So a level may be missing, and the formation energy too high where the Fermi level is low. Runs beyond it were made, but some didn't settle or moved atoms too far out for this cell.", "The closed shell at a charge of +1 came out unstable beside a stable open one, from whose structure it may not have been started. So a lower form or spin of it may have been missed, and its energy and levels aren't settled. That charge may be the lowest in mid-gap, so the energy there isn't settled.", "These numbers aren't settled, and are only for information. The charges that came out stable are +5, +4, +2, 0 and −1. With the Fermi level at the valence-band top, the formation energy came out at 0.53 eV at a charge of +1. Counted from the valence-band top, the runs put the level (+2/0) at 1.75 eV. In mid-gap the formation energy came out at 2.14 eV.", "N₂ is taken as no richer than at 1000 K and 1 bar, and all else is at 0 K. With the Fermi level less than 1.21 eV above the valence-band top its energy is below zero, so it would form until it had pushed the Fermi level back. No growth is in equilibrium with so unstable a crystal. ", "The size correction reaches 5.0 eV in the first supercell, so the energy at a charge of +5, +4 and +3 is less sure. Its structure at a charge of +1 isn't described here, and may differ by bonds that are broken or made. HSE06 often makes so wide a gap too narrow, by a few tenths of an eV or, in the widest, by over 2 eV, so levels may lie further from one edge or both than is given, and one just inside the true gap may be missed. The edges' error also passes into the formation energies of charged states, and of those with a shallow or localised carrier.", "The chemical potentials rest on energies at 0 K in r²SCAN, by our DFT code, of the elements, the host and any competing phases, each relaxed within its symmetry and searched for lower magnetic states in small cells. Those phases were picked from lists of known and predicted crystals by earlier calculations and learned potentials' estimates, so one may have been missed. Unmeasured cells that seem to be only the host with a little of the guest weren't counted.", "The formation energy depends only on the difference between the two chemical potentials, and other pairs may give the same."], "on HSE06": ["Our DFT code then relaxed the perfect cell and nine of the defect's structures in HSE06, on the same lattice. The perfect cell's atoms moved by up to 0.01 Å, which gained 0.02 eV, and the defect's structures were given the same moves beforehand. The valence-band top and the gap of 3.73 eV are HSE06's by our DFT code for the crystal's own cell, whose atoms were relaxed likewise, but on a k-mesh and with its symmetry kept. That widened the gap by 0.02 eV.", "The study in r²SCAN has these doubts. The closed shell at a charge of +1 came out unstable beside a stable open one, from whose structure it may not have been started. So a lower form or spin of it may have been missed, and its energy and levels aren't settled. That charge may be the lowest in mid-gap, so the energy there isn't settled. The hybrid started only from its structures, so a level beside a charge of +1 isn't settled here either.", "At each structure's end our DFT code searched for a lower electronic state, with the net spin free. The atoms were held in that search, so it can miss a state that is lower only once they have moved. For the states that count it found none more than 0.03 eV lower.", "With r²SCAN, VASP also relaxed the states that are stable or nearly so in a larger supercell, of 144 atoms whose images lie 12.4 Å apart, and corrected them likewise. That changed their energies by 0.00 eV at +5, −0.23 eV at +4, −0.27 eV at +3, +0.03 eV at +2, +0.19 eV at +1, +0.02 eV at 0 and +0.13 eV at −1. HSE06 wasn't run in that cell, and its energies at those charges are given the same changes. A still larger cell might move a level by up to as much again, either way. Any other charge takes the change of the nearest one that was repeated without a trapped carrier. Where its own hole is spread and not trapped, that state takes the change of the one without it.", "Counting from the valence-band top, the study from r²SCAN's energies, in HSE06's gap of 3.71 eV on r²SCAN's structure, has (+5/+4) at 1.35 eV; (+4/+2) at 1.67 eV; (+2/0) at 1.75 eV; (0/−1) at 2.12 eV. Not all of that study's levels are settled.", "At a charge of −1, it has 4 Al at 2.38 to 2.46 Å and 1 Y at 3.02 Å, where N had 4 Al at 2.00 to 2.07 Å and 1 Y at 3.16 Å. At a charge of 0, with one unpaired electron and 40% of the atoms' spin on one Si, it has 4 Al at 2.43 to 2.51 Å and 3 Y at 3.16 to 3.44 Å, where N had 4 Al at 2.00 to 2.07 Å and 1 Y at 3.16 Å. At a charge of +3, it has 3 N at 1.77 Å, where N had 4 Al at 2.00 to 2.07 Å (of which 4 Al are now 2.36 to 4.14 Å away), and lies 2.0 Å off the site, and one Y atom has moved 2.1 Å away from the defect's site.", "At a charge of +1 it can rearrange, but the best such structure that was found misses being stable by 0.07 eV where it comes nearest: it has 1 N at 1.81 Å, where N had 4 Al at 2.00 to 2.07 Å (of which 4 Al are now 2.40 to 2.78 Å away), and one N atom has moved 1.2 Å towards the defect's site.", "The defect's own relaxation in HSE06 gained 0.02 eV at +5, 0.02 eV at +4, 0.01 eV at +3, 0.02 eV at +2, 0.02 eV at +1, 0.02 eV at 0 and 0.02 eV at −1.", "At a charge of −1 the defect can capture a hole from the valence-band top, which frees 2.01 eV. The atoms then move, by 1.4 amu^½ Å in mass-weighted distance, and give 0.58 eV to phonons, so the emission peaks at 1.42 eV. Of that relaxation, 0.20 eV is the correction for the cell's size, mostly for the ions' polarisation beyond it. The motion and its forces are only those within the cell. By the forces that set off that motion, the phonons' mean energy is 68 meV, and so the Huang–Rhys factor is 8.6. That makes the band 0.47 eV wide at half its height in the cold, and 0.50 eV at 300 K. The two states' parabolas cross 0.87 eV up, which is the classical barrier to capture without light. Any error in HSE06's gap passes into these energies. Stiff modes rule the phonons' mean energy, so the Huang–Rhys factor is a lower bound. This hybrid's light, as it's calculated here, wasn't checked against measurement.", "At a charge of +5 the correction for the cell's size is 4.3 eV. It takes the charge as a point, and hasn't been tested here at so high a charge, so what rests on that state is less sure than usual. The search stops at a charge of +5, though the defect may have more electrons to lose. So a level may be missing where the Fermi level is low. Runs beyond it were made, but some didn't settle or moved atoms too far out for this cell.", "The charge +4 is stable by only 0.11 eV, which is within this method's error, so it may not be stable at all. HSE06 often makes so wide a gap too narrow, by a few tenths of an eV or, in the widest, by over 2 eV, so levels may lie further from one edge or both than is given, and one just inside the true gap may be missed.", "At a charge of +3 it has moved so far that it is really an interstitial beside a vacancy."], "on DD-RSH-CAM": ["Our DFT code then relaxed the perfect cell and nine of the defect's structures in DD-RSH-CAM, on the same lattice. The perfect cell's atoms moved by up to 0.01 Å, which gained 0.03 eV, and the defect's structures were given the same moves beforehand. The valence-band top and the gap of 4.26 eV are DD-RSH-CAM's by our DFT code for the crystal's own cell, whose atoms were relaxed likewise, but on a k-mesh and with its symmetry kept. That widened the gap by 0.04 eV. DD-RSH-CAM's share of exact exchange falls from 100% at short range to 20% at long range, which is the inverse of the crystal's electronic permittivity, and is half way between at 0.3 Å.", "The study in r²SCAN has these doubts. The closed shell at a charge of +1 came out unstable beside a stable open one, from whose structure it may not have been started. So a lower form or spin of it may have been missed, and its energy and levels aren't settled. That charge may be the lowest in mid-gap, so the energy there isn't settled. The hybrid started only from its structures, so a level beside a charge of +1 isn't settled here either.", "At each structure's end our DFT code searched for a lower electronic state, with the net spin free. The atoms were held in that search, so it can miss a state that is lower only once they have moved. For the states that count it found none more than 0.03 eV lower.", "With r²SCAN, VASP also relaxed the states that are stable or nearly so in a larger supercell, of 144 atoms whose images lie 12.4 Å apart, and corrected them likewise. That changed their energies by 0.00 eV at +5, −0.23 eV at +4, −0.27 eV at +3, +0.03 eV at +2, +0.19 eV at +1, +0.02 eV at 0 and +0.13 eV at −1. DD-RSH-CAM wasn't run in that cell, and its energies at those charges are given the same changes. A still larger cell might move a level by up to as much again, either way. Any other charge takes the change of the nearest one that was repeated without a trapped carrier. Where its own hole is spread and not trapped, that state takes the change of the one without it.", "As the Fermi level rises through the gap, the defect's charge seems to go from +5 to +4, then +3, then 0, then −1. (+5/+4) lies 1.89 eV above the valence-band top and 2.37 eV below the conduction-band bottom. (+4/+3) lies 2.14 eV above the valence-band top and 2.12 eV below the conduction-band bottom. (+3/0) isn't settled, and came out 2.22 eV above the valence-band top and 2.04 eV below the conduction-band bottom. It takes more than one electron at once (negative U), and there the charge +2 lies 0.08 eV higher and +1 lies 0.10 eV higher. (0/−1) lies 2.48 eV above the valence-band top and 1.78 eV below the conduction-band bottom.", "Counting from the valence-band top, the study from r²SCAN's energies, in HSE06's gap of 3.7 eV, has (+5/+4) at 1.35 eV; (+4/+2) at 1.67 eV; (+2/0) at 1.75 eV; (0/−1) at 2.12 eV. That puts (+5/+4) 2.36 eV, (+4/+2) 2.04 eV, (+2/0) 1.96 eV and (0/−1) 1.59 eV below HSE06's conduction-band bottom. Not all of that study's levels are settled.", "At a charge of −1, it has 4 Al at 2.38 to 2.47 Å and 1 Y at 3.03 Å, where N had 4 Al at 2.00 to 2.07 Å and 1 Y at 3.16 Å. At a charge of 0, with one unpaired electron and 41% of the atoms' spin on one Si, it has 4 Al at 2.44 to 2.52 Å and 3 Y at 3.16 to 3.45 Å, where N had 4 Al at 2.00 to 2.07 Å and 1 Y at 3.16 Å.", "At a charge of +1 it can rearrange, but the best such structure that was found misses being stable by 0.10 eV where it comes nearest: it has 1 N at 1.81 Å, where N had 4 Al at 2.00 to 2.07 Å (of which 4 Al are now 2.41 to 2.78 Å away), and one N atom has moved 1.2 Å towards the defect's site.", "The defect's own relaxation in DD-RSH-CAM gained 0.04 eV at +5, 0.04 eV at +4, 0.03 eV at +3, 0.04 eV at +2, 0.04 eV at +1, 0.03 eV at 0 and 0.03 eV at −1.", "At a charge of −1 the defect can capture a hole from the valence-band top, which frees 2.48 eV. The atoms then move, by 1.4 amu^½ Å in mass-weighted distance, and give 0.61 eV to phonons, so the emission peaks at 1.87 eV. Of that relaxation, 0.20 eV is the correction for the cell's size, mostly for the ions' polarisation beyond it. The motion and its forces are only those within the cell. By the forces that set off that motion, the phonons' mean energy is 68 meV, and so the Huang–Rhys factor is 8.9. That makes the band 0.48 eV wide at half its height in the cold, and 0.52 eV at 300 K. The two states' parabolas cross 1.4 eV up, which is the classical barrier to capture without light. Any error in DD-RSH-CAM's gap passes into these energies. Stiff modes rule the phonons' mean energy, so the Huang–Rhys factor is a lower bound. This hybrid's light, as it's calculated here, wasn't checked against measurement.", "At a charge of +5 the correction for the cell's size is 4.3 eV. It takes the charge as a point, and hasn't been tested here at so high a charge, so what rests on that state is less sure than usual. The search stops at a charge of +5, though the defect may have more electrons to lose. So a level may be missing where the Fermi level is low. Runs beyond it were made, but some didn't settle or moved atoms too far out for this cell.", "At a charge of +3 it has moved so far that it is really an interstitial beside a vacancy."]}, "run_times": ["HSE06 single point, with a search for lower states, in our DFT code, 2 runs (72 atoms): 175 to 331 s each on 8 vCPUs (AMD EPYC, Intel Xeon).", "HSE06 relaxation, with a search for lower states, in our DFT code, 10 runs (72 atoms): 117 to 1,724 s each on 8 vCPUs (AMD EPYC, Intel Xeon).", "HSE06 band edges of the host in our DFT code (8 atoms): 15 s on 16 vCPUs (AMD EPYC).", "HSE06 relaxation of the host's own cell in our DFT code (8 atoms): 34 s on 8 vCPUs (AMD EPYC).", "HSE06 band edges of the host in our DFT code (8 atoms): 35 s on 8 vCPUs (Intel Xeon).", "DD-RSH-CAM single point, with a search for lower states, in our DFT code, 2 runs (72 atoms): 261 to 745 s each on 8 vCPUs (AMD EPYC, Intel Xeon).", "DD-RSH-CAM relaxation, with a search for lower states, in our DFT code, 10 runs (72 atoms): 179 to 1,816 s each on 8 vCPUs (AMD EPYC, Intel Xeon).", "DD-RSH-CAM band edges of the host in our DFT code (8 atoms): 25 s on 16 vCPUs (AMD EPYC).", "DD-RSH-CAM relaxation of the host's own cell in our DFT code (8 atoms): 42 s on 8 vCPUs (AMD EPYC).", "DD-RSH-CAM band edges of the host in our DFT code (8 atoms): 39 s on 8 vCPUs (AMD EPYC).", "HSE06 single point of a reference in our DFT code, 2 runs (2 atoms): 8 to 13 s each on 8 vCPUs (AMD EPYC).", "r²SCAN single point, with a search for lower states, in our DFT code, 6 runs (72 atoms): 29 to 184 s each on 8 vCPUs (AMD EPYC, Intel Xeon).", "r²SCAN single point of a reference in our DFT code, 2 runs (2 atoms): 3 s each on 8 vCPUs (AMD EPYC).", "G₀W₀ of the host in our DFT code (8 atoms): 34 s on 16 vCPUs (Intel Xeon).", "G₀W₀ of a doped supercell in our DFT code, 2 runs (72 atoms): 44 to 76 s each on 16 vCPUs (AMD EPYC)."]}